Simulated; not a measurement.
{"formula": "ScVO4", "space_group": "I4_1/a", "property": "point defect", "of": {"defect": "interstitial H"}, "method": {"name": "HSE06 supercell at one k-point, with the atoms held where r²SCAN left them after a search in PBEsol, and corrected for its size", "program": "VASP 6.6.1, with our DFT code for the band gap and the permittivities, and pydefect 0.10.1 for the correction", "known_error": "This sort of defect wasn't checked systematically, but donors' levels deeper than 0.1 eV were 0.3 eV from measured ones on average, and anion vacancies' 0.5 eV."}, "notes": ["Charges from +1 to −1 were calculated, in a supercell of 96 atoms whose images lie 9.7 Å apart. There, at one mean-value k-point, away from Γ, VASP relaxed ten defect structures with PBEsol, and then, with r²SCAN, the best at each charge that the defect held. A relaxation stops, often at its first step in the second functional, once it is predicted to gain under 4 meV more in the first or 8 meV in the second, and that gain is counted. One that runs out of steps may have up to 50 meV left. The size correction (after Kumagai and Oba) uses a static permittivity of 16 to 25 by axis.", "Only its likeliest places were calculated, so a lower one may have been missed. Only the nearest neighbours are listed, so longer bonds may be left out.", "In such a compound of V, HSE06's gap may be too wide as well as too narrow, and the levels' depths err with it.", "The remaining notes are on the crystal's structure and ground state.", "In our tests on thirteen oxides of pentavalent V, the gap in r²SCAN was from 13% narrower than the measured one to 30% wider, and more often wider."], "structure": {"origin_choice": 2, "cell": {"a": 4.851, "c": 10.621}, "sites": [["Sc", "4a", 0, 0.25, 0.125], ["V", "4b", 0, 0.25, 0.625], ["O", "16f", 0.1617, 0.0111, 0.2928]], "relaxed_in": "r²SCAN", "starting_structure": "a calculated one from the Open Quantum Materials Database"}, "values": {"host_band_gap_eV": 3.98, "stable_charges": [1, 0], "transition_levels": [{"charges": "+1/0", "above_valence_band_eV": 2.39, "below_conduction_band_eV": 1.59}]}, "ground_state": {"method": "r²SCAN", "program": "our DFT code", "energy_above_hull_meV_per_atom": 24, "magnetic_order": "none"}, "notes_on_the_results": {"notes": ["VASP then ran HSE06 on two of the defect's structures and on the perfect cell, with the atoms held. Those are the states that were stable in r²SCAN or might become so, and the hybrid hasn't tested any other charge. The valence-band top is the perfect cell's highest level, moved by r²SCAN's step from its k-point to the true top, and the gap of 4.0 eV is HSE06's by our DFT code.", "As the Fermi level rises through the gap, the defect's charge goes from +1 to 0. (+1/0) lies 2.39 eV above the valence-band top and 1.59 eV below the conduction-band bottom. No negative state was found to be stable in the gap.", "Counting from the valence-band top, the study from r²SCAN's energies, in the same gap, has (+1/0) at 2.78 eV.", "At a charge of +1, it has 1 O at 1.05 Å. At a charge of 0, with one unpaired electron and 89% of the atoms' spin on one V, it has 1 O at 1.00 Å.", "The remaining notes are on the crystal's structure and ground state.", "The crystal lies 24 meV per atom above another structure of this formula, a measured one (COD 4501809) in space group I4_1/amd."]}, "run_times": {"this_property": ["Our DFT code, r²SCAN single point (12 atoms, 75 k-points): 4 s on 4 vCPUs (AMD EPYC).", "Our DFT code, HSE06 single point with band energies (12 atoms, 75 k-points, bands at 1 k-point): 24 s on 16 vCPUs (AMD EPYC).", "Our DFT code, r²SCAN single point with band energies (12 atoms, 147 k-points, bands at 4 k-points): 6 s on 4 vCPUs (AMD EPYC).", "Our DFT code, r²SCAN DFPT Γ-point phonons, permittivity and Born charges with their ground state (12 atoms, 128 k-points, further k-points of its own for the field's response): 15 s on 16 vCPUs (AMD EPYC).", "pydefect, finite-size charge corrections, 11 runs: 2 to 4 s each on 4 vCPUs, summing to 29 s.", "Its runs, timed or not, include those on the perfect crystal, and the semilocal search for the defect's structures."]}}